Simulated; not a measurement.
{"formula": "PrMoO4Br", "space_group": "P-1", "property": "effective masses", "method": {"name": "r²SCAN without spin–orbit coupling or phonons, as the bare bands' conductivity masses, averaged over each edge's carriers at 300 K", "program": "Our DFT code and BoltzTraP2 26.3.1", "known_error": "We have no test with 4f electrons in the core, and in our tests against HSE06 with spin–orbit coupling, r²SCAN's mean masses were 8% off for the electrons of 12 semiconductors and 13% off for the holes of nine, which were mostly too light."}, "notes": ["A carrier's mass is the harmonic mean over directions.", "The distance to the next band is the least at one k-point, among the states within 0.1 eV of the edge.", "Real 4f levels, which are left out, can lie within the gap, and then take the place of a band edge.", "Values are capped at 50 mₑ. A heavier mass is only rough, and the interpolation's noise can make it far too light.", "Coordinates of k are in the reciprocal axes of the conventional cell.", "The remaining notes are on the crystal's structure and ground state.", "The crystal lies 9 meV per atom above another structure of this formula, one built by analogy with a form of LaMoO₄Br, in space group Pc.", "A real form can lie above another if it is made at high pressure or temperature. DFT can also misrank two forms, as r²SCAN puts rutile above anatase, and hcp Co above bcc.", "Pr is calculated as trivalent, with its 4f electrons held in the core, so their moment and levels are left out. Its PAW file is pslibrary's, regenerated with an added f projector that was set by agreement with VASP.", "Pr's filled 4f level can really lie above the anions' bands, and narrow the gap greatly.", "The gap in r²SCAN is usually too narrow, unless a real 4f level lies inside it."], "values": {"electron_mass_mₑ": 1.4, "electron_masses_by_direction_mₑ": {"at 20° from the normal to the ab plane": 1.1, "at 10° from the normal to the ac plane": 1.6, "at 11° from a": 1.8}, "electron_density_of_states_mass_mₑ": 1.4, "effective_density_of_conduction_states_at_300_K_per_cm3": 4.2e+19, "conduction_bottom_at": "zone-boundary point k = (0.5, 0, −0.5)", "distance_to_the_next_conduction_band_eV": 0.28, "hole_mass_mₑ": 1.9, "hole_masses_by_direction_mₑ": {"along a": 0.64, "at 7° from b": "over 50", "at 6° from the normal to the ab plane": "over 50"}, "hole_density_of_states_mass_mₑ": 6.0, "effective_density_of_valence_states_at_300_K_per_cm3": 3.7e+20, "valence_top_at": "zone-boundary point k = (0, 0.5, −0.5)", "distance_to_the_next_valence_band_eV": 0.49}, "structure": {"cell": {"a": 7.013, "b": 7.493, "c": 11.352, "alpha": 106.46, "beta": 106.72, "gamma": 92.34}, "sites": [["Pr", "2i", 0.1039, 0.3581, 0.2318], ["Pr", "2i", 0.1443, 0.1261, 0.7309], ["Mo", "2i", 0.2334, 0.82, 0.1341], ["Mo", "2i", 0.2742, 0.59, 0.6313], ["O", "2i", 0.1079, 0.0199, 0.1784], ["O", "2i", 0.1246, 0.6645, 0.1991], ["O", "2i", 0.1641, 0.7924, 0.6962], ["O", "2i", 0.1764, 0.7336, 0.9663], ["O", "2i", 0.1825, 0.5104, 0.4622], ["O", "2i", 0.1888, 0.4313, 0.7019], ["O", "2i", 0.4647, 0.3684, 0.3218], ["O", "2i", 0.4932, 0.8699, 0.2065], ["Br", "2i", 0.2451, 0.0373, 0.4818], ["Br", "2i", 0.3068, 0.2899, 0.0197]], "relaxed_in": "r²SCAN", "starting_structure": "a calculated one from the Materials Project"}, "ground_state": {"method": "r²SCAN", "program": "our DFT code", "energy_above_hull_meV_per_atom": 9, "magnetic_order_without_4f_moments": "none"}, "notes_on_the_results": {"notes": ["Holes, whose edge lies at the zone-boundary point k = (0, 0.5, −0.5): 0.64 mₑ along a, 350 at 7° from b and 1100 at 6° from the normal to the ab plane, with a harmonic mean of 1.91. Their density-of-states mass, with all bands and valleys, is 6.05 mₑ. At the edge's own wavevector, the next band lies 0.61 eV lower. Among the states within 0.1 eV of the edge, that vertical distance falls to about 0.49 eV."]}, "run_times": {"this_property": ["Our DFT code, r²SCAN single point with band energies, 5 runs (28 atoms, 24 k-points): from 22 s (bands at 61 k-points) to 63 s (bands at 297 k-points) on 16 vCPUs (AMD EPYC), summing to 3.8 min.", "BoltzTraP2, band interpolation and Boltzmann transport (28 atoms, 5 bands, 580 irreducible k-points): 5 s on 4 vCPUs (AMD EPYC).", "Together these used 61 vCPU-minutes."]}}